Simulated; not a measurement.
{"formula": "Ta5Mn4Rh", "space_group": "P4/mmm", "property": "relaxed structure and formation energy", "method": {"name": "r²SCAN", "program": "our DFT code", "known_error": "On alloys and other crystals with few anions or none in our tests, it missed measured formation enthalpies by 0.05 eV per atom and volumes by 1.5% on average. Its competing phases and elements may have used any of our builds. Put on one zero, their energies agreed within 0.13 meV per atom in nine of ten, but about one magnetic run in fifty ended in another state."}, "notes": ["A learned potential took the relaxation's first steps, and DFT finished it. No distortion of lower symmetry was looked for, except any that an order of spins or orbitals brings, so the crystal may be unstable against one.", "The values with spin–orbit coupling rest on a further run, with no atom moved and the spins started along c. All the others leave it out. In our tests on six compounds, our DFT code and VASP differed by 0.01 eV per atom on average in the coupling's effect on the formation energy.", "The hull is built from a list of measured and predicted phases of these elements, in the same method. Most of those were relaxed by a learned potential and then loosely by DFT, which in a few left the potential's cell as it was.", "In our tests the cohesive energies of 22 transition metals missed by 0.4 eV per atom on average, and a compound carries its elements' errors in proportion.", "The states at the Fermi level are averaged over about 0.1 eV.", "A label such as Ta1 counts that element's sites, in the structure's order.", "The formation energy is relative to bcc Ta, antiferromagnetic δ-Mn (lower in r²SCAN than its usual form) and fcc Rh.", "Our list of phases has no other structure of this formula, so none was compared.", "The magnetic orders were compared without spin–orbit coupling, which is strong on Rh, and can change which is lowest."], "caution": "Some of these results are doubtful; see the notes after them.", "structure": {"cell": {"a": 3.042, "c": 15.653}, "sites": [["Ta", "1a", 0, 0, 0], ["Ta", "2g", 0, 0, 0.1942], ["Ta", "2g", 0, 0, 0.388], ["Mn", "2h", 0.5, 0.5, 0.0973], ["Mn", "2h", 0.5, 0.5, 0.293], ["Rh", "1d", 0.5, 0.5, 0.5]], "relaxed_in": "r²SCAN", "before_relaxation": {"source": "a calculated one from the Alexandria database", "space_group": "P4/mmm", "cell": {"a": 3.045, "c": 15.88}, "sites": [["Ta", "1a", 0, 0, 0], ["Ta", "2g", 0, 0, 0.1932], ["Ta", "2g", 0, 0, 0.3864], ["Mn", "2h", 0.5, 0.5, 0.0965], ["Mn", "2h", 0.5, 0.5, 0.2905], ["Rh", "1d", 0.5, 0.5, 0.5]]}}, "values": {"formation_energy_eV_per_atom": -0.164, "energy_above_hull_meV_per_atom": 56, "cohesive_energy_eV_per_atom": 5.98, "band_gap_eV": 0.0, "states_at_fermi_level_per_eV_per_atom": 0.37, "unenhanced_sommerfeld_coefficient_mJ_per_K2_per_mol_of_atoms": 0.87, "density_g_per_cm3": 14.07, "volume_Å3_per_atom": 14.48, "magnetic_order": "ferromagnetic", "kind_of_order_is_decided_in_this_method": false, "net_moment_μB_per_formula_unit": 0.77, "formation_energy_with_spin_orbit_eV_per_atom": -0.175, "band_gap_with_spin_orbit_eV": 0.0, "states_at_fermi_level_with_spin_orbit_per_eV_per_atom": 0.37, "dimensions_of_bonding": 3, "is_polar": false, "nearest_neighbours_Å": {"Ta–Mn": 2.61, "Ta–Rh": 2.78}, "neighbours": {"Ta1": "8 Mn at 2.64 Å and 6 Ta at 3.04 Å", "Ta2": "8 Mn (4 at 2.63 and 4 at 2.65 Å) and 6 Ta (1 at 3.03 and 5 at 3.04 Å)", "Ta3": "4 Mn at 2.61 Å, 4 Rh at 2.78 Å and 6 Ta (1 at 3.03, 4 at 3.04 and 1 at 3.51 Å)", "Mn1": "8 Ta (4 at 2.63 and 4 at 2.64 Å) and 6 Mn (4 at 3.04, 1 at 3.05 and 1 at 3.06 Å)", "Mn2": "8 Ta (4 at 2.61 and 4 at 2.65 Å) and 5 Mn (4 at 3.04 and 1 at 3.06 Å)", "Rh": "8 Ta at 2.78 Å and 4 Rh at 3.04 Å"}, "shortest_distances_of_other_pairs_Å": {"Mn–Rh": 3.24}, "lowest_mixture_of_other_formulas": [{"formula": "TaMn", "space_group": "Pm-3m", "share_of_atoms": 0.6, "formation_energy_eV_per_atom": -0.131, "structure_is_by_analogy": true}, {"formula": "Ta3Rh", "space_group": "Pm-3n", "share_of_atoms": 0.267, "formation_energy_eV_per_atom": -0.364, "structure_is_by_analogy": true}, {"formula": "Mn3Rh", "space_group": "Pm-3m", "share_of_atoms": 0.133, "formation_energy_eV_per_atom": -0.331, "structure_is_from": "the Materials Project"}], "energy_above_that_mixture_meV_per_atom": 56}, "notes_on_the_results": {"notes": ["Another state ties with parallel spins, which are shown by convention.", "The magnetic order is undecided, since the lowest states are too close to rank with confidence. DFT often gives a metal weak moments that the real one lacks, so this one's may not be real."]}, "run_times": {"relaxation_and_ground_state": ["The learned potential PET-OMat, first guess at the structure, which DFT may not use (10 atoms): 9 s on 4 vCPUs (AMD EPYC).", "Our DFT code, r²SCAN single point, 18 runs (10 atoms): from 12 s (324 k-points, light settings) to 54 s (576 k-points, spin-polarised) on 4 vCPUs (AMD EPYC), summing to 9.0 min.", "Our DFT code, r²SCAN single point, 10 runs (spin-polarised): from 16 s (20 atoms, 144 k-points, light settings) to 85 s (40 atoms, 128 k-points, light settings) on 16 vCPUs (AMD EPYC), summing to 5.4 min.", "Our DFT code, r²SCAN relaxation, 3 runs (10 atoms, 288 k-points, spin-polarised): from 18 s (5 steps) to 41 s (8 steps) on 16 vCPUs (AMD EPYC), summing to 92 s.", "Our DFT code, r²SCAN single point (10 atoms, 288 k-points, spin-polarised, light settings): 61 s on 4 vCPUs (AMD EPYC).", "Our DFT code, r²SCAN single point with band energies (10 atoms, 576 k-points, bands at 162 k-points, spin-polarised): 21 s on 16 vCPUs (AMD EPYC).", "Our DFT code, r²SCAN single point with density of states (10 atoms, 162 k-points, 1,296-point k-mesh for the density of states, spin-polarised): 16 s on 16 vCPUs (AMD EPYC).", "Our DFT code, r²SCAN+SOC single point with density of states (10 atoms, 162 k-points, 1,296-point k-mesh for the density of states): 34 s on 16 vCPUs (AMD EPYC).", "Together these used 2.8 vCPU-hours."]}}